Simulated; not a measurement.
{"formula": "ZrRu4Sn3", "space_group": "I4/mmm", "property": "electric field gradients and quadrupole couplings", "method": {"name": "r²SCAN", "program": "dft", "known_error": "In our tests on 74 crystals, 83 quadrupole couplings of various elements lay typically 10% from the measured ones, and within 25% four times in five, though small ones can be far off."}, "notes": ["The gradients are for atoms at rest. Vzz is the tensor's principal value of largest size. A coupling is the size of eQVzz/h, for the isotope's tabulated quadrupole moment Q (Stone, IAEA, INDC(NDS)-0833, 2021). A site's number counts its element's sites in the structure's order.", "Spin–orbit coupling is left out, which can move the gradients at and beside Sn. In our tests it moved some heavy elements' by next to nothing, and Bi's in Bi₂Se₃ by over half."], "caution": "Some of these results are doubtful; see the notes after them.", "values": {"sites": {"Zr": {"Vzz_1e21_V_per_m2": -0.35, "asymmetry": 0.0, "isotope": "91Zr", "quadrupole_coupling_size_MHz": 1.51, "highest_NQR_line_MHz": 0.452}, "Ru": {"Vzz_1e21_V_per_m2": 0.91, "asymmetry": 0.46, "Vzz_axis": "at right angles to c", "isotope": "101Ru", "quadrupole_coupling_size_MHz": 10.1, "highest_NQR_line_MHz": 2.92}, "Sn1": {"Vzz_1e21_V_per_m2": 9.96, "asymmetry": 0.0}, "Sn2": {"Vzz_1e21_V_per_m2": -5.43, "asymmetry": 0.0}}}, "structure": {"cell": {"a": 4.538, "c": 12.838}, "sites": [["Zr", "2a", 0, 0, 0], ["Ru", "8g", 0, 0.5, 0.1272], ["Sn", "2b", 0, 0, 0.5], ["Sn", "4e", 0, 0, 0.2483]], "relaxed_in": "r²SCAN", "starting_structure": "a calculated one from the Alexandria database"}, "ground_state": {"method": "r²SCAN", "program": "dft", "energy_above_hull_meV_per_atom": 34, "magnetic_order": "none"}, "notes_on_the_results": {"notes": ["By Löwdin's projections, Ru's d orbitals hold 7.62 electrons, and dxy + dx²−y² − (dxz + dyz)/2 − dz² is +0.03, with z along the axis of Vzz. These counts move charge from anions to cations, so they compare only between sites with like neighbours, and to about 0.03 electron. A positive imbalance makes Vzz more positive, but uneven p orbitals, which aren't counted, often outweigh it.", "At Zr, Sn1 and Sn2, a coarser mesh of k-points may change the gradient by up to a quarter, or by 0.04 × 10²¹ V/m² where it is small."]}, "run_times": {"this_property": ["r²SCAN single point with electric field gradients (8 atoms, 3,087 k-points): 12 s on 16 vCPUs (AMD EPYC).", "r²SCAN single point with electric field gradients (8 atoms, 1,600 k-points): 22 s on 4 vCPUs (AMD EPYC).", "r²SCAN single point (8 atoms, 800 k-points): 21 s on 4 vCPUs (AMD EPYC).", "Together these used 6.1 vCPU-minutes."]}}